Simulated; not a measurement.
{"material": "amorphous Pb₃₈Nb₃₂Bi₃₀ oxide", "family": "optical oxide films and glasses", "design": {"base": "Bi", "second": "Nb", "second_percent": 32, "third": "Pb", "third_percent": 38, "fourth": null, "fourth_percent": 0}, "nominal_atomic_percent": {"Bi": 11.41, "Nb": 12.17, "O": 61.98, "Pb": 14.45}, "method": "The learned potential PET-MAD-S 1.6 cooled 6 melts of about 102 atoms (starting temperature 4000 to 4400 K) at 88 to 96 K/ps, with its pressure corrected to DFT's, to 45% of their starting temperature, and then to 300 K in a few ps. r²SCAN+rVV10 then relaxed each glass's atoms and volume at 0 K. Springs kept the hot anions from pairing. So fast a quench leaves more disorder than a real glass has, and the composition may really crystallise or unmix. VASP then calculated the cells in r²SCAN+rVV10 at one k-point, without spin. A cell counts as relaxed if no force is over 0.15 eV/Å. A learned potential proposes how the ions follow a strain or a field, and directions in which it slides are pinned. That can leave one cell's modulus a fifth too high. The moduli are Voigt's averages, an upper bound. Neighbours are counted within 1.32 times the cation's usual distance to its three nearest anions, and their means are over the cations. The mean bond length averages each kind of bond's median. The formation energy is from the elements' crystals and molecules, whose runs had their own cutoff and k-meshes, with no correction. The electrons' responses are plain r²SCAN's. The spectrum is of independent electrons on a finer mesh, with the empty bands raised by HSE06's shift. Tauc's line is fitted where α is 30,000 to 200,000 per cm, and no gap is given where it ends well below the cells' lowest transitions. The index is at 633 nm, from ε∞ in a finite field, with that spectrum's dispersion.", "check_against_measurements": {"summary": "Against measurements on dense films and bulk glasses of oxides and oxynitrides, this method's mean error, and its root-mean-square error in a change, were: density 1% low and 5% (45 cases); Young's modulus 18% low and 21% (29 cases); index 1% high and 3% (34 cases); dielectric constant κ 3% low and 37% (76 cases); Tauc gap 13% low and 23% (31 cases, and 1 with no value). Over amorphous materials of all sorts, they were 1% high and 2% for 50 bond lengths, and 1% high and 13% for 53 coordination numbers. No formation energy or thermal conductivity was compared.", "properties": {"density": {"bar": "met", "least_change_taken_as_resolved": "12%"}, "Young's modulus": {"bar": "missed, with an error in a change of 21% (23% among films), against a bar of 11% and 64% for predicting no change", "least_change_taken_as_resolved": "26%"}, "refractive index": {"bar": "missed, with an error in a change of 4.1% among films, against a bar of 3.5% and 19% for predicting no change", "least_change_taken_as_resolved": "7%"}, "dielectric constant κ": {"bar": "missed, with an error in a change of 37% (45% among films), against a bar of 15% and 90% for predicting no change", "least_change_taken_as_resolved": "57%"}, "Tauc gap": {"bar": "missed, with an error in a change of 23%, against a bar of 9% and 39% for predicting no change", "least_change_taken_as_resolved": "26%"}, "mean bond length": {"bar": "missed, with an error in a change of 2.7% among films, against a bar of 2% and 22% for predicting no change", "least_change_taken_as_resolved": "4%"}, "mean coordination number": {"bar": "missed, with an error in a change of 13% (15% among films), against a bar of 10% and 69% for predicting no change", "least_change_taken_as_resolved": "17%"}}}, "density_g_per_cm3": {"mean": 6.977, "standard_error": 0.187, "cells": 6}, "youngs_modulus_gpa": {"mean": 37.367, "standard_error": 2.609, "cells": 6}, "mean_coordination": {"mean": 5.142, "standard_error": 0.101, "cells": 6}, "mean_bond_length_angstrom": {"mean": 2.224, "standard_error": 0.012, "cells": 6}, "formation_energy_ev_per_atom": {"mean": -1.969, "standard_error": 0.012, "cells": 6}, "reuss_lower_bound_on_youngs_modulus_gpa": 31.772, "neighbours": {"Bi": {"O": {"number": 5.086, "median_distance_angstrom": 2.276}}, "Nb": {"O": {"number": 5.297, "median_distance_angstrom": 1.931}}, "O": {"Bi": {"number": 0.942, "median_distance_angstrom": 2.276}, "Nb": {"number": 1.037, "median_distance_angstrom": 1.931}, "Pb": {"number": 1.177, "median_distance_angstrom": 2.44}}, "Pb": {"O": {"number": 5.057, "median_distance_angstrom": 2.44}}}, "notes_on_the_results": {"remarks": ["Cell 1 gave no response to a field. The electrons didn't reach self-consistency.", "Cell 2 gave no response to a field. Its Born charges missed their sum rule by over 0.1 e an atom, as a stalled run's can, and it is left out.", "Cell 3 gave no response to a field. Its Born charges missed their sum rule by over 0.1 e an atom, as a stalled run's can, and it is left out.", "HSE06's highest filled and lowest empty levels at Γ, which may be a defect's, lie 3.55, 3.70, 3.32, 3.75 eV apart in the cells. It puts the six levels on each side of the gap 0.74 eV further apart, on average, than r²SCAN does."]}, "run_times": ["melt and quench on the learned potential PET-MAD-S 1.6 (with VASP's single points, to correct its pressure), 6 runs (101 to 102 atoms): 4,554 to 9,589 s each on 4 vCPUs (AMD EPYC, Intel Xeon).", "r²SCAN+rVV10 relaxation in VASP, 6 runs (101 to 102 atoms): 917 to 3,108 s each on 16 vCPUs (AMD EPYC, Intel Xeon).", "r²SCAN response to a field in VASP, with no result: 20,290 s on 16 vCPUs (AMD EPYC).", "r²SCAN+rVV10 elastic constants in VASP, 6 runs (101 to 102 atoms): 1,382 to 2,046 s each on 16 vCPUs (AMD EPYC, Intel Xeon).", "HSE06 levels in VASP, 4 runs (101 to 102 atoms): 337 to 586 s each on 16 vCPUs (AMD EPYC, Intel Xeon).", "r²SCAN optical spectrum in VASP, 4 runs (101 to 102 atoms): 1,023 to 1,233 s each on 16 vCPUs (AMD EPYC).", "r²SCAN response to a field in VASP, 3 runs (101 to 102 atoms): 2,780 to 15,254 s each on 16 vCPUs (AMD EPYC).", "a step, with no result, 2 runs: 8,698 to 10,528 s each on 16 vCPUs (AMD EPYC).", "r²SCAN+rVV10 force constants in VASP (102 atoms): 1,048 s on 16 vCPUs (Intel Xeon)."]}